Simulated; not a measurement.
{"formula": "ScPd2AuZn2", "space_group": "P-3m1", "property": "plasma frequency and Fermi velocity", "method": {"name": "r²SCAN", "program": "The DFT code and BoltzTraP2 26.3.1", "known_error": "In our tests on 28 metals, its plasma frequencies missed the measured ones by 13% in the median and were mostly too high, most of all in the magnets Fe and FeSn, at 1.7 and 2.6 times the measured."}, "notes": ["BoltzTraP2 interpolated the bands from 231 irreducible k-points. The sums over the Fermi surface are at 300 K, without spin–orbit coupling. The plasma frequency is Drude's, unscreened. All electrons are taken to have one mean free path λ, which isn't calculated. Correlations that make electrons heavier are left out."], "values": {"plasma_frequency_eV": 6.13, "rms_fermi_velocity_1e5_m_per_s": 7.04, "resistivity_times_mean_free_path_1e-16_ohm_m2": 9.5, "lowest_plasma_frequency_eV": 5.83, "highest_plasma_frequency_eV": 6.28, "resistivity_times_mean_free_path_along_best_axis_1e-16_ohm_m2": 9.29, "resistivity_times_mean_free_path_along_worst_axis_1e-16_ohm_m2": 9.96}, "structure": {"cell": {"a": 4.43, "c": 5.545}, "sites": [["Sc", "1a", 0, 0, 0], ["Pd", "2d", "1/3", "2/3", 0.1797], ["Au", "1b", 0, 0, 0.5], ["Zn", "2d", "1/3", "2/3", 0.6765]], "relaxed_in": "r²SCAN", "starting_structure": "a calculated one from the Alexandria database"}, "ground_state": {"method": "r²SCAN", "program": "dft", "energy_above_hull_meV_per_atom": 89, "magnetic_order": "none"}, "notes_on_the_results": {"notes": ["The plasma frequency is 6.28 eV in the ab plane and 5.83 along c, with a root mean square of 6.13. On their own k-mesh, these sums have 0.46 states per eV and atom at the Fermi level.", "The resistivity times λ is 9.29 × 10⁻¹⁶ Ω m² in the ab plane and 9.96 along c, with a harmonic mean of 9.50."]}, "run_times": {"this_property": ["r²SCAN single point with band energies, 3 runs (6 atoms, 525 k-points): from 7 s (bands at 101 k-points) to 24 s (bands at 320 k-points) on 4 vCPUs (AMD EPYC), summing to 42 s.", "BoltzTraP2, band interpolation and Boltzmann transport, 2 runs (6 atoms, 4 bands): 11 s (231 irreducible k-points) and 14 s (101 irreducible k-points) on 4 vCPUs (AMD EPYC).", "Together these used 4.5 vCPU-minutes."]}}